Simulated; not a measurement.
{"formula": "MnAu5Al2", "space_group": "Pbam", "property": "Mössbauer parameters", "of": {"nucleus": "197Au"}, "method": {"name": "r²SCAN", "program": "dft", "known_error": "Those of linear gold(I) were 11 to 38% too small, and those of square-planar gold(III) up to 1.9 mm/s off, most of all where the measured one is near zero. These runs use the DFT code's usual PAW data, as the ground state did."}, "notes": ["The hyperfine field rests on the calculated magnetic order, leaves out its orbital and dipolar parts, which can be as large, and isn't given as a value. It has hardly been tested at this nucleus, and may be several times off.", "Spin–orbit coupling is left out, which can move the gradients at and beside Au. In our tests it moved some heavy elements' by next to nothing, and Bi's in Bi₂Se₃ by over half.", "The gradients are those of the magnetic state, whose order, uneven filling of the orbitals or slight distortion can give a site a gradient or an asymmetry that the structure's symmetry forbids.", "Where the asymmetry is near 1, the signs and Vzz's axis say little.", "A range runs over a site's atoms, which the magnetic state makes differ.", "The line was fitted to shifts from −1.47 to +2.45 mm/s, so one outside that range may be further off.", "The remaining notes are on the crystal's structure and ground state.", "r²SCAN can give a metal moments that are too large, or that the real one lacks, and can choose the wrong order."], "caution": "Some of these results are doubtful; see the notes after them.", "values": {"sites": {"Au1": {"isomer_shift_mm_per_s": null, "quadrupole_splitting_mm_per_s": -0.84, "Vzz_1e21_V_per_m2": -6.93, "asymmetry": 0.96, "Vzz_axis": "at 36° to its shortest bond (to Mn)", "contact_hyperfine_field_T": null}, "Au2": {"isomer_shift_mm_per_s": null, "quadrupole_splitting_mm_per_s": -1.03, "Vzz_1e21_V_per_m2": -9.64, "asymmetry": {"from": 0.2, "to": 0.31}, "contact_hyperfine_field_T": null}, "Au3": {"isomer_shift_mm_per_s": null, "quadrupole_splitting_mm_per_s": {"from": 0.58, "to": 0.6}, "Vzz_1e21_V_per_m2": {"from": 4.95, "to": 5.44}, "asymmetry": {"from": 0.49, "to": 0.79}, "contact_hyperfine_field_T": null}}}, "structure": {"cell": {"a": 5.561, "b": 10.958, "c": 4.349}, "sites": [["Mn", "2a", 0, 0, 0], ["Au", "2c", 0, 0.5, 0], ["Au", "4g", 0.1347, 0.2351, 0], ["Au", "4h", 0.1894, 0.8888, 0.5], ["Al", "4h", 0.1805, 0.6292, 0.5]], "relaxed_in": "r²SCAN", "starting_structure": "a calculated one from the Alexandria database"}, "ground_state": {"method": "r²SCAN", "program": "dft", "energy_above_hull_meV_per_atom": 66, "magnetic_order": "antiferromagnetic"}, "notes_on_the_results": {"notes": ["The parameters are for atoms at rest. Velocities are for the γ ray of 77.3 keV. The splitting has the sign of eQVzz, for the ground level's tabulated quadrupole moment Q of +547 mb (Stone, IAEA, INDC(NDS)-0833, 2021). A site's number counts its element's sites in the structure's order.", "At Au1 the isomer shift comes out as +2.03 mm/s.", "At Au1, a coarser mesh of k-points changes the quadrupole splitting by 0.06 mm/s.", "At Au1 the calculation gives a contact hyperfine field of size 4.4 T.", "At Au2 the isomer shift comes out as +1.49 to +1.58 mm/s.", "At Au2, a coarser mesh of k-points changes the quadrupole splitting by 0.06 mm/s.", "At Au2 the calculation gives a contact hyperfine field of size 60.8 to 69.8 T.", "At Au3 the isomer shift comes out as +2.59 mm/s.", "At Au3, a coarser mesh of k-points changes the quadrupole splitting by 0.04 mm/s.", "At Au3 the calculation gives a contact hyperfine field of size 73.6 to 93.3 T.", "By Löwdin's projections in the DFT code, Au1's d orbitals hold 9.68 electrons, and dxy + dx²−y² − (dxz + dyz)/2 − dz² is −0.05, with z along the axis of Vzz; Au2's d orbitals hold 9.68 electrons, and dxy + dx²−y² − (dxz + dyz)/2 − dz² is −0.03, with z along the axis of Vzz; Au3's d orbitals hold 9.66 electrons, and dxy + dx²−y² − (dxz + dyz)/2 − dz² is +0.02, with z along the axis of Vzz. These counts move charge from anions to cations, so they compare only between sites with like neighbours, and to about 0.03 electron. A positive imbalance makes Vzz more positive, but uneven p orbitals, which aren't counted, often outweigh it.", "The isomer shift is against a source in Pt, from the density at the nucleus by a straight line that is fitted to the measured shifts of 12 sites. It misses those by nearly a fifth of their range, so the shift isn't given as a value.", "The remaining notes are on the crystal's structure and ground state.", "In its magnetic order, a distortion shifts atoms by up to 0.02 Å, which is averaged out in the structure that is given."]}, "run_times": {"this_property": ["r²SCAN single point with electric field gradients (32 atoms, 192 k-points, spin-polarised): 3.7 min on 16 vCPUs (Intel Xeon).", "r²SCAN single point with electric field gradients on a coarser k-mesh as a check (32 atoms, 108 k-points, spin-polarised): 2.4 min on 16 vCPUs (Intel Xeon).", "r²SCAN single point (32 atoms, 192 k-points, spin-polarised): 2.1 min on 16 vCPUs (AMD EPYC).", "Together these used 2.2 vCPU-hours."]}}